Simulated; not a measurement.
{"formula": "Sm2MgGe2", "space_group": "P4/mbm", "property": "phonon spectrum", "method": {"name": "harmonic phonons by finite displacements in r²SCAN", "program": "Our DFT code for the forces and phonopy 4.13 for the interpolation, with our own scripts for the force constants and sums", "known_error": "In our tests on crystals that r²SCAN makes metals without moments, the entropy at 298 K was typically 2% from the measured one and at worst 13% too low (13 crystals), the highest optical frequency at Γ, without any longitudinal shift, typically 4% and at worst 14% (14), and the zone's boundary wasn't tested."}, "notes": ["The force constants are from frozen waves at 7 distinct wavevectors, on a superlattice that is at least 17 Å across.", "The electrons are smeared by 0.15 eV, which weakens any anomaly that comes from the Fermi surface.", "The sums over the modes are given whether or not the crystal survives to each temperature, and leave out anharmonicity, thermal expansion and the electrons' part.", "The sums also lack the part of the 4f electrons that are held in the core.", "The k-points can move a metal's low modes far: in our tests a denser mesh raised one by half in one metal, and made a large imaginary one real in another.", "An instability that the Fermi surface causes between the calculated wavevectors could be missed, as could a weak one to a uniform strain.", "The Debye temperature is that of a Debye spectrum with the same mean frequency, and can lie far from the usual one, which rests on the sound waves.", "The dispersion's lines are in the reciprocal axes of the conventional cell, and run from Γ up to the wave that doubles the primitive cell. A point with * is interpolated, which is least sure for the lowest branches, and can make a real mode imaginary.", "Our tests of these vibrations against measurement had no crystal with a partly filled 4f shell in the core.", "The remaining notes are on the crystal's structure and ground state.", "Sm is calculated as trivalent, with its 4f electrons held in the core, so their moment and levels are left out. Its PAW file is pslibrary's, regenerated with an added f projector that was set by agreement with VASP."], "values": {"has_imaginary_modes": false, "highest_frequency_cm-1": 239, "optical_frequencies_at_gamma_cm-1": [78, 101, 101, 102, 108, 109, 109, 114, 131, 135, 137, 137, 144, 145, 145, 150, 150, 151, 171, 175, 183, 208, 208, 224, 224, 227, 235], "frequencies_at_zone_boundary_cm-1": {"M": [64, 64, 83, 83, 85, 85, 94, 94, 100, 100, 119, 119, 126, 126, 144, 144, 150, 150, 150, 150, 163, 163, 178, 178, 208, 208, 219, 219, 239, 239], "X": [64, 64, 69, 69, 86, 86, 96, 96, 108, 108, 121, 121, 123, 123, 141, 141, 145, 145, 157, 157, 164, 164, 178, 178, 212, 212, 220, 220, 232, 232], "A": [77, 77, 90, 90, 100, 100, 106, 106, 108, 108, 108, 108, 119, 119, 128, 128, 154, 154, 168, 168, 178, 178, 186, 186, 216, 216, 223, 223, 235, 235], "Z": [78, 85, 89, 89, 101, 101, 107, 109, 113, 113, 116, 119, 119, 122, 132, 142, 145, 145, 159, 170, 170, 176, 180, 187, 218, 218, 220, 220, 224, 232], "R": [83, 83, 94, 94, 94, 94, 102, 102, 106, 106, 114, 114, 126, 126, 133, 133, 145, 145, 170, 170, 176, 176, 182, 182, 218, 218, 222, 222, 231, 231]}, "dispersion_cm-1": {"(ζ, 0, 0)": {"ζ = 0": [0, 0, 0, 78, 101, 101, 102, 108, 109, 109, 114, 131, 135, 137, 137, 144, 145, 145, 150, 150, 151, 171, 175, 183, 208, 208, 224, 224, 227, 235], "ζ = 1/4*": [35, 37, 47, 77, 91, 100, 100, 103, 106, 111, 118, 127, 128, 129, 139, 140, 144, 149, 150, 156, 158, 170, 176, 181, 209, 211, 222, 223, 229, 234], "ζ = 1/2": [64, 64, 69, 69, 86, 86, 96, 96, 108, 108, 121, 121, 123, 123, 141, 141, 145, 145, 157, 157, 164, 164, 178, 178, 212, 212, 220, 220, 232, 232]}, "(ζ, ζ, 0)": {"ζ = 0": [0, 0, 0, 78, 101, 101, 102, 108, 109, 109, 114, 131, 135, 137, 137, 144, 145, 145, 150, 150, 151, 171, 175, 183, 208, 208, 224, 224, 227, 235], "ζ = 1/4*": [40, 51, 68, 79, 88, 92, 97, 97, 108, 110, 119, 122, 125, 128, 142, 143, 145, 148, 150, 157, 159, 168, 176, 180, 208, 214, 217, 222, 232, 236], "ζ = 1/2": [64, 64, 83, 83, 85, 85, 94, 94, 100, 100, 119, 119, 126, 126, 144, 144, 150, 150, 150, 150, 163, 163, 178, 178, 208, 208, 219, 219, 239, 239]}, "(0, 0, ζ)": {"ζ = 0": [0, 0, 0, 78, 101, 101, 102, 108, 109, 109, 114, 131, 135, 137, 137, 144, 145, 145, 150, 150, 151, 171, 175, 183, 208, 208, 224, 224, 227, 235], "ζ = 1/4*": [63, 63, 80, 82, 91, 94, 94, 106, 113, 113, 116, 123, 125, 134, 134, 140, 144, 144, 161, 161, 170, 172, 176, 182, 212, 212, 223, 223, 225, 233], "ζ = 1/2": [78, 85, 89, 89, 101, 101, 107, 109, 113, 113, 116, 119, 119, 122, 132, 142, 145, 145, 159, 170, 170, 176, 180, 187, 218, 218, 220, 220, 224, 232]}}, "density_of_states": {"bin_width_cm-1": 20, "percent_of_modes": [0, 1, 2, 6, 14, 16, 13, 12, 14, 3, 8, 12]}, "mean_frequency_cm-1": 144, "mean_frequency_by_element_cm-1": {"Sm": 108, "Mg": 197, "Ge": 153}, "debye_temperature_of_the_mean_frequency_K": 276, "widest_gap_cm-1": 21, "branch_groups": [{"branches": 24, "range_cm-1": [0, 187], "kinetic_energy_percent": {"Sm": 49, "Ge": 41}}, {"branches": 6, "range_cm-1": [208, 239], "kinetic_energy_percent": {"Mg": 61, "Ge": 35}}], "zero_point_energy_meV_per_atom": 26.7, "vibrational_free_energy_meV_per_atom": {"50 K": 26, "100 K": 22, "200 K": 1, "298 K": -32, "600 K": -175, "1000 K": -425}, "vibrational_entropy_J_per_K_mol_atoms": {"50 K": 3.7, "100 K": 12.8, "200 K": 27.0, "298 K": 36.3, "600 K": 53.4, "1000 K": 66.0}, "isochoric_heat_capacity_J_per_K_mol_atoms": {"50 K": 8.4, "100 K": 17.5, "200 K": 22.6, "298 K": 23.9, "600 K": 24.7, "1000 K": 24.8}, "isochoric_specific_heat_at_298_K_J_per_g_K": 0.254, "mean_on_site_force_constant_N_per_m": {"Sm": 112, "Mg": 57, "Ge": 108}, "rms_displacement_along_one_axis_at_298_K_Å": {"Sm": 0.076, "Mg": 0.102, "Ge": 0.08}, "rms_displacement_along_one_axis_at_0_K_Å": {"Sm": 0.034, "Mg": 0.061, "Ge": 0.041}, "rms_displacement_by_axis_at_298_K_Å": {"Sm": {"c": 0.075, "perpendicular to c": 0.076}, "Mg": {"c": 0.115, "perpendicular to c": 0.095}, "Ge": {"c": 0.077, "perpendicular to c": 0.081}}}, "structure": {"cell": {"a": 7.378, "c": 4.324}, "sites": [["Sm", "4g", 0.1785, 0.6785, 0], ["Mg", "2b", 0, 0, 0.5], ["Ge", "4h", 0.3791, 0.8791, 0.5]], "relaxed_in": "r²SCAN", "starting_structure": "a calculated one from the Materials Project"}, "ground_state": {"method": "r²SCAN", "program": "our DFT code", "energy_above_hull_meV_per_atom": 0, "magnetic_order_without_4f_moments": "none"}, "notes_on_the_results": {"notes": ["The zone's boundary is listed only where a wave doubles the cell. The softest mode there has 66% of its kinetic energy on Sm and 34% on Ge, and moves the atoms mostly perpendicular to c."]}, "run_times": {"this_property": ["Our DFT code, r²SCAN single point (10 atoms, 432 k-points): 44 s on 4 vCPUs (Intel Xeon).", "Our DFT code, r²SCAN single point, 33 runs: from 48 s (10 atoms, 432 k-points) to 11 min (40 atoms, 108 k-points) on 16 vCPUs, summing to 1.8 h.", "phonopy, phonon spectrum and thermal properties from given force constants (10 atoms): 2 s on 4 vCPUs (Intel Xeon).", "phonopy, phonon density of states from given force constants (10 atoms): 1 s on 4 vCPUs (Intel Xeon).", "phonopy, phonon dispersion from given force constants (10 atoms): 2 s on 4 vCPUs (Intel Xeon).", "Together these used 29 vCPU-hours."]}}